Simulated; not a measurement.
{"formula": "CsPu2F8", "space_group": "C2/m", "property": "band gap", "method": {"name": "HSE06, without phonons or spin–orbit coupling", "program": "dft", "known_error": "We have no test on such magnets, and in our tests on four magnetic dioxides of actinides HSE06 missed the measured gap by 0.3 eV on average."}, "notes": ["Whether the gap is direct is judged in the zone of the magnetic cell, which is twice as large as the crystal's primitive cell and folds its bands.", "Spin–orbit coupling, which is left out, splits a partly filled f shell, and may change this gap markedly.", "The remaining notes are on the crystal's structure and ground state.", "A partly filled 5f shell has several states in r²SCAN, and a calculation can end in one that is up to 0.1 eV per atom above the lowest, with another gap and another ranking of the magnetic orders.", "r²SCAN puts the filled 5f levels of plutonium too high and the empty ones too low, so the real gap may be much wider than r²SCAN's, as it was by 1.5 to 2 eV in our tests of three dioxides.", "r²SCAN can choose the wrong magnetic order, or give one to a crystal that really has none."], "caution": "The crystal's structure or ground state is in some doubt; see the notes after the results.", "structure": {"cell": {"a": 7.148, "b": 11.286, "c": 4.505, "beta": 96.04}, "sites": [["Cs", "2a", 0, 0, 0], ["Pu", "4h", 0, 0.3267, 0.5], ["F", "4g", 0, 0.2762, 0], ["F", "4i", 0.4054, 0, 0.2534], ["F", "8j", 0.1886, 0.1516, 0.5619]], "relaxed_in": "r²SCAN", "starting_structure": "a calculated one from the Alexandria database"}, "values": {"band_gap_eV": 0.35, "gap_type": "indirect, but nearly direct", "least_direct_gap_eV": 0.38, "band_gap_with_spin_orbit_eV": null}, "ground_state": {"method": "r²SCAN", "program": "dft", "energy_above_hull_meV_per_atom": 0, "band_gap_eV": 0.09, "band_gap_with_spin_orbit_eV": 0.09, "magnetic_order": "antiferromagnetic", "kind_of_order_is_decided_in_this_method": false}, "notes_on_the_results": {"notes": ["HSE06 with spin–orbit coupling isn't set up here for magnets. The change that the coupling makes in r²SCAN would leave a gap of 0.35 eV, but what it does to this partly filled shell there needn't hold in HSE06.", "The remaining notes are on the crystal's structure and ground state.", "The ground state's moments on plutonium are the spins alone, without the orbital moments that spin–orbit coupling brings. The real moments on plutonium, and their order, may be quite different, or they may vanish.", "A run with spin–orbit coupling can settle in several states, so it was started both afresh and from the saved density of a run without the coupling. The start from the density gives the values with the coupling, since it ended 81 meV per Pu atom below the fresh start, which had no gap, or one under 0.05 eV. These starts can't rule out a still lower state. Each run that read the density was on the DFT code, and its time includes a repeat of the run that saved it.", "The magnetic order is undecided, since the states that were compared may fill their orbitals differently."]}, "run_times": {"this_property": ["HSE06 single point with band energies, 3 runs (22 atoms, 18 k-points, bands at 5 k-points, spin-polarised): 6.6 to 9.0 min each on 16 vCPUs (AMD EPYC), summing to 23 min.", "PBEsol+U single point, 2 runs (22 atoms, 8 k-points, spin-polarised): 23 to 36 s each on 4 vCPUs (Intel Xeon).", "PBEsol+U search for the lowest filling of the orbitals (22 atoms, 8 k-points, spin-polarised, light settings): 1.9 min on 4 vCPUs (Intel Xeon).", "Together these used 6.3 vCPU-hours."]}}